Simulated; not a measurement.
{"formula": "InSb", "space_group": "F-43m", "property": "barrier to an ion's migration", "of": {"ion": "In", "charge": 3, "mechanism": "vacancy", "path": "the easiest"}, "method": {"name": "r²SCAN+rVV10 in a supercell, on paths from nudged elastic bands in the learned potential PET-MAD", "program": "The DFT code, with UPET 0.3.1 and ASE 3.30 for the paths"}, "notes": ["The barrier is the least energy, above the lowest form of one isolated vacancy, at which the hops that were found join into an endless path. The energy to make the vacancy, its binding to other defects, and zero-point motion are left out.", "The potential's own values and the size corrections come from structures that the learned potential PET-MAD relaxed and DFT didn't. The potential was trained on r²SCAN, and has no notion of charge.", "Each energy has its own size correction, for the strain between the defect and its periodic copies, which the potential finds in a cell of 324 atoms. By a sum over point charges, the charge's interaction with its copies makes the barrier too high by about 1.3 eV divided by the static permittivity, which wasn't calculated.", "The search follows a limited number of forms and hops, and can miss a lower path.", "Fixed settings of the search for hops, unless a run says otherwise: BFGS relaxes the defect's forms to 0.015 eV/Å or for 150 steps, whichever comes first. A band starts with 5 to 9 images between its ends, and has springs of 1 eV/Å² and the improved tangent. FIRE moves it to 0.3 eV/Å or for 25 steps, and then, with its top image climbing and looser limits for the others, to 0.04 eV/Å or for 80 steps. A band that passes a resting place is split there. A top image that hasn't settled is then moved on its own, by BFGS. A hop is given up if its ends relax to other places, if over 0.12 eV/Å is left on its top image, or if an atom jumps over 2.2 Å between images. In a larger cell BFGS relaxes each form and saddle to 0.01 eV/Å or for 110 steps, with a saddle kept from moving along its band. Any band still running 120 minutes into the search is stopped, and so is any relaxation at 180 minutes.", "Fixed settings of DFT's correction of a hop: it takes up to 10 quasi-Newton steps, which start from the potential's force constants and move no atom over 0.2 Å. They end once the next is predicted to change the energy by under 0.02 eV, or 0.06 after the last that is allowed, and that change is added. A saddle whose first forces reach 0.15 eV/Å (rms) is also tested by a step off it.", "The values leave out spin–orbit coupling.", "The remaining notes are on the crystal's structure and ground state.", "With spin–orbit coupling a gap in r²SCAN+rVV10 is usually too narrow, so it needn't be nearer the real one than the gap without."], "caution": "The crystal's structure or ground state is in some doubt; see the notes after the results.", "values": {"barrier_eV": 1.37, "path_crosses_the_crystal": "in all three directions", "hops_calculated_in_DFT": [{"between": "two In sites", "length_Å": 4.61, "direction": "along ⟨110⟩", "saddle_above_the_lowest_form_eV": 1.37}], "neighbours_of_the_moving_ion": {"at_the_limiting_saddle": "3 Sb at 2.77 to 2.88 Å, 2 more Sb at 3.61 Å and 2 In at 3.87 Å", "nearest_other_atom_there": "Sb at 3.90 Å", "nearest_Sb_when_it_is_on_its_lattice_site": "4 at 2.82 Å"}, "size_correction_in_the_barrier_eV": 0.12, "by_the_learned_potential_alone": {"barrier_eV": 1.24, "energies_along_the_limiting_hop_without_size_correction_eV": [0.0, 0.16, 0.56, 0.92, 1.1, 1.12, 1.11, 0.99, 0.79, 0.23, 0.0], "limiting_hop_bows_by_Å": 0.8}}, "structure": {"cell": {"a": 6.522}, "sites": [["In", "4a", 0, 0, 0], ["Sb", "4c", 0.25, 0.25, 0.25]], "relaxed_in": "r²SCAN+rVV10", "starting_structure": "a measured one from the Crystallography Open Database"}, "ground_state": {"method": "r²SCAN+rVV10", "program": "dft", "energy_above_hull_meV_per_atom": 0, "magnetic_order": "none"}, "notes_on_the_results": {"notes": ["The supercell has 54 atoms and repeats every 13.8 Å, with the crystal's lattice held. The vacancy is made by removing In³⁺, against a uniform background charge, so no polaron goes with it. The crystal's gap is too narrow to tell whether the vacancy keeps that charge, or passes some of it to the bands.", "On the potential's vacancy and saddle, r²SCAN+rVV10 found forces of 0.14 eV/Å (rms). Relaxing them in r²SCAN+rVV10 moved atoms by up to 0.75 Å. That took 1 step for the vacancy and 7 steps for the saddle.", "In the supercell the potential has 1.12 eV for the saddle that limits its own easiest path, and on the same structures, with no atom moved, a second potential, PET-OMat, has 0.88 eV.", "The remaining notes are on the crystal's structure and ground state.", "In r²SCAN+rVV10, a gap as narrow as this crystal's is often half the real one, or less."]}, "run_times": {"this_property": ["The learned potential PET-MAD, relaxations and nudged elastic bands for a vacancy's hops (53 atoms, at least 1 path, minima and saddles relaxed again with 323 atoms): 60 s on 16 vCPUs (Intel Xeon).", "The learned potential PET-MAD, finite-difference Hessian to precondition DFT's steps, 2 runs (53 atoms): 55 s each on 4 vCPUs (AMD EPYC).", "r²SCAN+rVV10 single point, 11 runs (53 atoms, 4 k-points, charged cell): 24 s to 2.4 min each on 16 vCPUs, summing to 15 min.", "Together these used 4.4 vCPU-hours."]}}